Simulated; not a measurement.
{"material": "amorphous Hf₀.₆Mg₀.₄O₁.₃₇N₀.₁₅ on 4H-SiC", "family": "amorphous insulators on GaN and silicon carbide", "design": {"channel": "4H-SiC", "host": "Hf", "guest": "Mg", "share": 0.4, "nitrogen": 0.1}, "what": "one cell of amorphous Hf₀.₆Mg₀.₄O₁.₃₇N₀.₁₅", "formula": "Hf26Mg17N6O60", "method": "Quenched from the melt with the learned potential PET-MAD, which also gave the vibrations, and relaxed with its cell in r²SCAN (our DFT code). The gap with vibrations is from one snapshot, so its difference from the gap at rest is noisy. A gap is at Γ. It passes over one filled level for every 20 anions, and up to as many empty ones that are spread over fewer than ten atoms. The optical permittivity is from r²SCAN in VASP.", "check_against_measurements": {"summary": "Barriers for holes were compared with 18 photoemission values from three groups, mostly of simple oxides on GaN. A change of insulator within one group's values was 0.63 eV off, against 1.03 eV for predicting no change, but among the metal oxides alone it was hardly better than predicting no change. Barriers for electrons failed the same check (1.6 eV off, no better than no change), and oxynitrides, the interface's own dipole and the other properties are unchecked.", "properties": {"barrier for holes": {"bar": "missed, with an error in a change of 0.63 eV, where 0.5 was allowed and predicting no change gives 1.03", "least_change_taken_as_resolved": "0.65 eV"}}, "failed": {"barrier for electrons": "an error in a change of 1.63 eV, against a bar of 0.50 and 1.60 for predicting no change"}}, "known_limit": "Against 12 measured cases on GaN and SiC, ten of this method's conduction edges were within about 0.8 eV, as often high as low. MgO's was about 3 eV too low, and that of an oxide of Al and Ti 1.5 eV too high. So a change in the barrier for electrons between insulators was no better than predicting none.", "caveats": ["By our own rule, a cell is partly crystallised if its cations' strongest Bragg peak is over half a perfect crystal's. Glassy ones have 0.15 to 0.4 of it, and some lie between.", "The hybrid's gaps of these glasses can miss those of real films by about 2 eV either way. Silica's is 9.9 eV against a measured 8.9 (Afanas'ev and Stesmans, 2000), and MgO's barriers on GaN are 2.3 eV for holes and 0.1 for electrons, against a measured 1.2 and 2.8 (Supardan and colleagues, 2019)."], "quench_ps": 13.8, "partly_crystallised": false, "density_g_cm3": 7.657, "optical_permittivity_zz": 3.94, "gap_ev": {"r2scan": 3.983, "hse06": 4.892, "dielectric_dependent_pbe0": 5.676, "dielectric_dependent_pbe0_with_vibrations": 5.294}, "cations": {"Hf": {"anions_around": 6.462, "median_bond_angstrom": 2.12}, "Mg": {"anions_around": 4.824, "median_bond_angstrom": 2.046}}, "largest_force_left_ev_angstrom": 0.015, "structure_from_learned_potential": {"lattice_angstrom": [[11.01, 0.0, 0.0], [0.0, 11.01, 0.0], [0.0, 0.0, 11.01]], "sites_fractional": [["Hf", 0.0134, 0.6758, 0.1639], ["O", 0.6006, 0.0397, 0.7573], ["N", 0.1599, 0.3731, 0.2882], ["Hf", 0.7647, 0.2826, 0.3925], ["O", 0.8543, 0.4019, 0.0575], ["O", 0.4257, 0.2556, 0.6692], ["O", 0.2003, 0.8959, 0.9874], ["O", 0.2032, 0.7273, 0.8183], ["O", 0.9868, 0.6786, 0.8216], ["O", 0.3355, 0.3457, 0.1078], ["Mg", 0.1919, 0.0926, 0.9405], ["O", 0.5487, 0.1357, 0.0172], ["O", 0.448, 0.7876, 0.6038], ["O", 0.4386, 0.5527, 0.1793], ["O", 0.0841, 0.5051, 0.073], ["Hf", 0.3021, 0.857, 0.7116], ["Mg", 0.7277, 0.3016, 0.9706], ["O", 0.1903, 0.2486, 0.8235], ["Hf", 0.0411, 0.8618, 0.8833], ["Hf", 0.003, 0.3694, 0.1863], ["O", 0.6584, 0.1775, 0.2568], ["Hf", 0.4849, 0.4889, 0.0064], ["Hf", 0.1752, 0.9031, 0.1872], ["Mg", 0.7865, 0.2967, 0.6989], ["Mg", 0.4237, 0.4424, 0.7185], ["O", 0.5096, 0.0511, 0.458], ["O", 0.2839, 0.5181, 0.6307], ["O", 0.7947, 0.5596, 0.7918], ["Hf", 0.8487, 0.7199, 0.6994], ["Mg", 0.1186, 0.8167, 0.4479], ["O", 0.3693, 0.0111, 0.6404], ["O", 0.8385, 0.361, 0.5381], ["O", 0.7061, 0.4466, 0.3168], ["Hf", 0.4377, 0.9826, 0.0218], ["Hf", 0.9426, 0.0402, 0.3308], ["O", 0.7614, 0.6288, 0.5545], ["Mg", 0.9059, 0.5244, 0.5041], ["O", 0.395, 0.1923, 0.2997], ["N", 0.1982, 0.7068, 0.1469], ["O", 0.0669, 0.4592, 0.5739], ["Mg", 0.5147, 0.2511, 0.1687], ["Hf", 0.5775, 0.7532, 0.9056], ["O", 0.5158, 0.532, 0.5947], ["O", 0.5166, 0.5804, 0.8431], ["Hf", 0.2152, 0.3765, 0.9493], ["Hf", 0.2956, 0.7327, 0.9807], ["Hf", 0.3848, 0.6379, 0.5099], ["Mg", 0.6387, 0.5876, 0.6986], ["O", 0.9119, 0.3387, 0.8315], ["Hf", 0.2321, 0.2084, 0.1986], ["N", 0.4225, 0.841, 0.86], ["O", 0.6137, 0.384, 0.0838], ["Mg", 0.6883, 0.7162, 0.4204], ["Hf", 0.4371, 0.2345, 0.4788], ["Hf", 0.6598, 0.0113, 0.3506], ["O", 0.3611, 0.0824, 0.8839], ["Hf", 0.1268, 0.6116, 0.6834], ["O", 0.4065, 0.36, 0.884], ["O", 0.4474, 0.7925, 0.0754], ["O", 0.6474, 0.2989, 0.8135], ["O", 0.1042, 0.4783, 0.8257], ["O", 0.6687, 0.8813, 0.4843], ["O", 0.2519, 0.5878, 0.3793], ["O", 0.0692, 0.1786, 0.6356], ["O", 0.8331, 0.1236, 0.7105], ["N", 0.3047, 0.043, 0.1315], ["O", 0.2261, 0.7417, 0.578], ["O", 0.867, 0.6335, 0.0488], ["O", 0.254, 0.2412, 0.5087], ["O", 0.9327, 0.5351, 0.2663], ["O", 0.0998, 0.071, 0.2493], ["Mg", 0.0571, 0.3327, 0.7153], ["O", 0.5476, 0.9607, 0.2133], ["Mg", 0.5303, 0.7066, 0.21], ["Mg", 0.2495, 0.1563, 0.6716], ["Mg", 0.7964, 0.8196, 0.112], ["O", 0.9164, 0.2344, 0.2826], ["O", 0.521, 0.6577, 0.3879], ["O", 0.6202, 0.623, 0.0451], ["Mg", 0.5699, 0.4726, 0.433], ["O", 0.3036, 0.5483, 0.9857], ["O", 0.9763, 0.8314, 0.0558], ["O", 0.2658, 0.8872, 0.341], ["O", 0.0055, 0.9615, 0.485], ["O", 0.9907, 0.6865, 0.5792], ["O", 0.6646, 0.7712, 0.7447], ["O", 0.0253, 0.8213, 0.2875], ["Hf", 0.2628, 0.5293, 0.2006], ["Hf", 0.4954, 0.1982, 0.8269], ["O", 0.6069, 0.2964, 0.4851], ["O", 0.8007, 0.1004, 0.4393], ["Mg", 0.9628, 0.2016, 0.9443], ["N", 0.1056, 0.2564, 0.0588], ["Hf", 0.2128, 0.4105, 0.4636], ["O", 0.798, 0.1352, 0.9775], ["Hf", 0.9849, 0.0297, 0.6532], ["Hf", 0.9305, 0.513, 0.908], ["Mg", 0.6936, 0.0652, 0.1054], ["Hf", 0.5431, 0.94, 0.6104], ["N", 0.8871, 0.8921, 0.7652], ["O", 0.0218, 0.0446, 0.8994], ["O", 0.6853, 0.8973, 0.9839], ["O", 0.8046, 0.9695, 0.227], ["Hf", 0.7658, 0.0141, 0.8381], ["O", 0.1388, 0.9432, 0.7246], ["O", 0.3988, 0.4113, 0.4283], ["Mg", 0.3945, 0.0058, 0.3061], ["Hf", 0.7453, 0.5327, 0.1586], ["O", 0.7212, 0.7067, 0.2411]]}, "structure_after_r2scan": {"lattice_angstrom": [[11.295, 0.139, -0.039], [0.139, 10.876, 0.133], [-0.039, 0.133, 10.769]], "sites_fractional": [["Hf", 0.0137, 0.6794, 0.1661], ["O", 0.6012, 0.0422, 0.7586], ["N", 0.162, 0.3716, 0.2905], ["Hf", 0.7664, 0.279, 0.3952], ["O", 0.8524, 0.4008, 0.063], ["O", 0.4328, 0.2648, 0.669], ["O", 0.194, 0.9032, 0.989], ["O", 0.1947, 0.7387, 0.8163], ["O", 0.9864, 0.678, 0.8172], ["O", 0.3322, 0.3456, 0.1099], ["Mg", 0.1901, 0.0904, 0.9337], ["O", 0.5485, 0.1366, 0.0205], ["O", 0.44, 0.7872, 0.5946], ["O", 0.4334, 0.5529, 0.1791], ["O", 0.0744, 0.511, 0.0727], ["Hf", 0.299, 0.8621, 0.6998], ["Mg", 0.7265, 0.3026, 0.9752], ["O", 0.1917, 0.2486, 0.8143], ["Hf", 0.0403, 0.8626, 0.8816], ["Hf", 0.0065, 0.3708, 0.1921], ["O", 0.6624, 0.1746, 0.2578], ["Hf", 0.4807, 0.4884, 0.0071], ["Hf", 0.19, 0.9004, 0.2012], ["Mg", 0.7848, 0.3049, 0.7021], ["Mg", 0.4275, 0.4459, 0.7182], ["O", 0.5219, 0.0459, 0.4627], ["O", 0.285, 0.5192, 0.6328], ["O", 0.7914, 0.5703, 0.8015], ["Hf", 0.8475, 0.7221, 0.6948], ["Mg", 0.0932, 0.8059, 0.4619], ["O", 0.3741, 0.0159, 0.6372], ["O", 0.8407, 0.3616, 0.5372], ["O", 0.7078, 0.4485, 0.3188], ["Hf", 0.4388, 0.9853, 0.0243], ["Hf", 0.9462, 0.0366, 0.3262], ["O", 0.7657, 0.6232, 0.5552], ["Mg", 0.91, 0.5235, 0.4861], ["O", 0.4003, 0.1881, 0.3017], ["N", 0.1938, 0.7064, 0.1442], ["O", 0.0701, 0.4636, 0.5717], ["Mg", 0.5172, 0.247, 0.1731], ["Hf", 0.5721, 0.7543, 0.9009], ["O", 0.5171, 0.5342, 0.5925], ["O", 0.5179, 0.5809, 0.841], ["Hf", 0.2189, 0.3726, 0.9435], ["Hf", 0.2909, 0.7378, 0.9782], ["Hf", 0.3818, 0.6389, 0.5028], ["Mg", 0.6413, 0.5858, 0.6963], ["O", 0.9116, 0.343, 0.8334], ["Hf", 0.2356, 0.2048, 0.2057], ["N", 0.419, 0.842, 0.8505], ["O", 0.6111, 0.3837, 0.086], ["Mg", 0.6828, 0.7082, 0.4206], ["Hf", 0.4431, 0.2267, 0.4851], ["Hf", 0.6693, 0.0049, 0.3564], ["O", 0.3625, 0.0892, 0.8862], ["Hf", 0.126, 0.6126, 0.6823], ["O", 0.4063, 0.3601, 0.8862], ["O", 0.4394, 0.7943, 0.0739], ["O", 0.6457, 0.3045, 0.8153], ["O", 0.1026, 0.4775, 0.8267], ["O", 0.6735, 0.8713, 0.4928], ["O", 0.2505, 0.5847, 0.3774], ["O", 0.0604, 0.1905, 0.6207], ["O", 0.8286, 0.1311, 0.7111], ["N", 0.3113, 0.0389, 0.1389], ["O", 0.2209, 0.7417, 0.5748], ["O", 0.8634, 0.6347, 0.0548], ["O", 0.2608, 0.2329, 0.5066], ["O", 0.9417, 0.5365, 0.283], ["O", 0.1073, 0.0686, 0.2563], ["Mg", 0.052, 0.3357, 0.7146], ["O", 0.5567, 0.9541, 0.2169], ["Mg", 0.5283, 0.7083, 0.2076], ["Mg", 0.2357, 0.1442, 0.6652], ["Mg", 0.7929, 0.8153, 0.109], ["O", 0.9179, 0.2327, 0.282], ["O", 0.5192, 0.6562, 0.384], ["O", 0.613, 0.6253, 0.0481], ["Mg", 0.5648, 0.4677, 0.429], ["O", 0.2999, 0.5506, 0.9805], ["O", 0.9687, 0.8296, 0.0477], ["O", 0.2877, 0.8742, 0.3468], ["O", 0.0048, 0.9624, 0.4882], ["O", 0.9898, 0.6926, 0.5731], ["O", 0.6571, 0.7791, 0.736], ["O", 0.0305, 0.8268, 0.2884], ["Hf", 0.2627, 0.5256, 0.1992], ["Hf", 0.4986, 0.1985, 0.827], ["O", 0.6091, 0.2912, 0.4825], ["O", 0.8071, 0.0934, 0.4417], ["Mg", 0.9593, 0.201, 0.9522], ["N", 0.1094, 0.2564, 0.0584], ["Hf", 0.2172, 0.4066, 0.4686], ["O", 0.7976, 0.1327, 0.981], ["Hf", 0.9803, 0.0426, 0.6535], ["Hf", 0.932, 0.5152, 0.9129], ["Mg", 0.6914, 0.0598, 0.1067], ["Hf", 0.5466, 0.9269, 0.6199], ["N", 0.8857, 0.8943, 0.7622], ["O", 0.019, 0.0508, 0.8841], ["O", 0.6805, 0.8949, 0.9814], ["O", 0.8086, 0.9635, 0.2269], ["Hf", 0.7655, 0.0156, 0.8376], ["O", 0.1455, 0.9635, 0.7158], ["O", 0.3988, 0.4078, 0.4293], ["Mg", 0.4082, 0.999, 0.3125], ["Hf", 0.7405, 0.5339, 0.1567], ["O", 0.7193, 0.7051, 0.2417]]}, "run_times": ["r²SCAN and HSE06 on the channel's crystal in our DFT code (8 atoms): 8 s on 16 vCPUs (Intel Xeon).", "melt, quench and vibrations of the glass with PET-MAD, 6 runs (109 atoms): 982 to 1,093 s each on 4 vCPUs (Intel Xeon).", "r²SCAN relaxation of the glass in our DFT code, 6 runs (109 atoms): 286 to 895 s each on 16 vCPUs (Intel Xeon).", "levels of the glass in our DFT code, once with HSE06 and twice with dielectric-dependent PBE0, 6 runs (109 atoms): 573 to 1,257 s each on 16 vCPUs (Intel Xeon).", "melt and quench of the insulator on the channel with PET-MAD, 10 runs (280 atoms): 1,103 to 1,906 s each on 16 vCPUs (AMD EPYC, Intel Xeon).", "r²SCAN relaxation of the stack in our DFT code, 10 runs (376 atoms): 201 to 757 s each on 16 vCPUs (Intel Xeon)."]}